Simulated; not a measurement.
{"formula": "Ca2Zn4InAl3", "space_group": "P-4m2", "property": "plasma frequency and Fermi velocity", "method": {"name": "r²SCAN", "program": "The DFT code and BoltzTraP2 26.3.1", "known_error": "In our tests on 28 metals, its plasma frequencies missed the measured ones by 13% in the median and were mostly too high, most of all in the magnets Fe and FeSn, at 1.7 and 2.6 times the measured."}, "notes": ["BoltzTraP2 interpolated the bands from 654 irreducible k-points. The sums over the Fermi surface are at 300 K, without spin–orbit coupling. The plasma frequency is Drude's, unscreened. All electrons are taken to have one mean free path λ, which isn't calculated. Correlations that make electrons heavier are left out."], "structure": {"cell": {"a": 4.243, "c": 11.145}, "sites": [["Ca", "2g", 0, 0.5, 0.2407], ["Zn", "1a", 0, 0, 0], ["Zn", "1b", 0.5, 0.5, 0], ["Zn", "2g", 0, 0.5, 0.6481], ["In", "1c", 0.5, 0.5, 0.5], ["Al", "1d", 0, 0, 0.5], ["Al", "2g", 0, 0.5, 0.8704]], "relaxed_in": "r²SCAN", "starting_structure": "a calculated one from the Alexandria database"}, "values": {"plasma_frequency_eV": 5.95, "rms_fermi_velocity_1e5_m_per_s": 8.94, "resistivity_times_mean_free_path_1e-16_ohm_m2": 12.9, "lowest_plasma_frequency_eV": 5.52, "highest_plasma_frequency_eV": 6.15, "resistivity_times_mean_free_path_along_best_axis_1e-16_ohm_m2": 12.0, "resistivity_times_mean_free_path_along_worst_axis_1e-16_ohm_m2": 15.0}, "ground_state": {"method": "r²SCAN", "program": "dft", "energy_above_hull_meV_per_atom": 63, "magnetic_order": "none"}, "notes_on_the_results": {"notes": ["The plasma frequency is 6.15 eV in the ab plane and 5.52 along c, with a root mean square of 5.95. On their own k-mesh, these sums have 0.34 states per eV and atom at the Fermi level.", "The resistivity times λ is 12.0 × 10⁻¹⁶ Ω m² in the ab plane and 15.0 along c, with a harmonic mean of 12.9."]}, "run_times": {"this_property": ["r²SCAN single point with band energies (10 atoms, 256 k-points, bands at 50 k-points): 22 s on 4 vCPUs (AMD EPYC).", "r²SCAN single point with band energies, 6 runs (10 atoms, 256 k-points): from 11 s (bands at 252 k-points) to 21 s (bands at 654 k-points) on 16 vCPUs (AMD EPYC), summing to 95 s.", "BoltzTraP2, band interpolation and Boltzmann transport, 4 runs (10 atoms, 6 bands): from 13 s (50 irreducible k-points) to 20 s (654 irreducible k-points) on 4 vCPUs (Intel Xeon), summing to 66 s.", "Together these used 31 vCPU-minutes."]}}